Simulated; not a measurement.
{"formula": "Fe3AlSi2", "space_group": "P4/mmm", "property": "surface energy and work function", "of": {"face": "(0 0 1)", "terminations": ["Fe, with Si at 1.27 Å beneath it as cut", "Al, with Fe at 1.50 Å beneath it as cut"]}, "method": {"name": "r²SCAN on a slab", "program": "dft", "known_error": "In our r²SCAN tests, work functions were 0.2 eV too low on average and up to 0.7 (37 faces of 16 crystals), and five elements' mean surface energies within 21% of measurement; compounds' are untested."}, "notes": ["The slab has no spin, so any moment that Fe would take up at the face is left out.", "The surface stress is rough: in our test on one face of a metal, it went from 0.8 to 1.9 N/m with the mesh and the thickness.", "The cut breaks 52.6 Fe–Al (2.46 Å) and 13.1 Al–Si (2.77 Å) bonds per nm², for the two new faces together.", "The slab's two sides differ, so its energy and stress are their means, and any pair of numbers is in the order of the terminations.", "The slab is bare and stoichiometric. A learned potential (PET-OMat) chose its cut and starting positions, from which r²SCAN relaxed it, with its middle held. A reconstruction may have been missed, and no other thickness was tried.", "The remaining notes are on the crystal's structure and ground state.", "r²SCAN puts the magnetic metals Cr, Fe and Co too low in energy beside many of their compounds, so one that has been made can seem unstable, most of all where that element is among its competing phases."], "values": {"mean_surface_energy_J_per_m2": 3.15, "work_function_eV": [4.19, 3.58], "mean_tensile_surface_stress_averaged_over_directions_N_per_m": 2.5, "outer_atoms_move_out_from_slab_middle_A": [{"Fe": -0.05}, {"Al": -0.07}]}, "structure": {"cell": {"a": 2.758, "c": 8.311}, "sites": [["Fe", "1a", 0, 0, 0], ["Fe", "2g", 0, 0, 0.32], ["Al", "1d", 0.5, 0.5, 0.5], ["Si", "2h", 0.5, 0.5, 0.1671]], "relaxed_in": "r²SCAN", "starting_structure": "a calculated one from the Open Quantum Materials Database", "slab": {"atoms": 12, "thickness_A": 16.6, "surface_cell": {"a": 2.76, "b": 2.76, "gamma": 90.0}}}, "ground_state": {"method": "r²SCAN", "program": "dft", "energy_above_hull_meV_per_atom": 18, "magnetic_order": "none"}, "notes_on_the_results": {"notes": ["Another cut of this face gives 3.15 J/m², as the mean of its two sides."]}, "run_times": {"this_property": ["The learned potential PET-OMat, first guess at the structure, which DFT may not use (6 atoms): 10 s on 4 vCPUs (AMD EPYC).", "The learned potential PET-OMat, screening and relaxations of candidate slabs, 4 runs (at most 112 atoms): from 27 s (1 face) to 5.3 min (14 faces) on 16 vCPUs, summing to 7.5 min.", "r²SCAN relaxation in a fixed cell, 6 runs (cell with vacuum): from 20 s (12 atoms, 196 k-points, 5 steps) to 2.1 min (60 atoms, 42 k-points, 8 steps) on 16 vCPUs, summing to 6.1 min.", "r²SCAN single point, 8 runs: from 9 s (12 atoms, 1,568 k-points) to 1.9 min (60 atoms, 80 k-points, cell with vacuum) on 16 vCPUs (AMD EPYC), summing to 6.7 min.", "r²SCAN single point, 3 runs: from 15 s (6 atoms, 3,200 k-points) to 30 s (12 atoms, 400 k-points, cell with vacuum) on 4 vCPUs (AMD EPYC), summing to 68 s.", "r²SCAN single point (6 atoms, 3,400 k-points): 41 s on 4 vCPUs (Intel Xeon 6975P-C).", "Together these used 5.5 vCPU-hours.", "These runs were for 6 cuts of its faces together."]}}